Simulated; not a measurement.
{"formula": "SrMg9Al2", "space_group": "I4_1/amd", "property": "surface energy and work function", "of": {"face": "(1 1 0)", "termination": "half a plane of SrMg, with 2 Mg at 0.67 Å beneath it as cut"}, "method": {"name": "r²SCAN on a slab", "program": "dft", "known_error": "In our r²SCAN tests, work functions were 0.2 eV too low on average and up to 0.7 (37 faces of 16 crystals), and five elements' mean surface energies within 21% of measurement; compounds' are untested."}, "notes": ["The surface stress is rough: in our test on one face of a metal, it went from 0.8 to 1.9 N/m with the mesh and the thickness.", "The cut leaves half of one plane on each side, and a face that ends in a whole plane can have very different values.", "The slab is bare and stoichiometric. A learned potential (PET-OMat) chose its cut and starting positions, from which r²SCAN relaxed it. A reconstruction may have been missed, and no other thickness was tried."], "values": {"surface_energy_J_per_m2": 0.75, "work_function_eV": 3.44, "tensile_surface_stress_averaged_over_directions_N_per_m": 0.7, "outer_atoms_move_out_from_slab_middle_A": {"Sr": -0.34, "Mg": -0.18}}, "structure": {"origin_choice": 2, "cell": {"a": 12.123, "c": 7.771}, "sites": [["Sr", "4a", 0, 0.75, 0.125], ["Mg", "4b", 0, 0.25, 0.375], ["Mg", "32i", 0.1233, 0.049, 0.1848], ["Al", "8d", 0, 0, 0.5]], "relaxed_in": "r²SCAN", "starting_structure": "a calculated one from the Alexandria database", "slab": {"atoms": 96, "thickness_A": 17.1, "surface_cell": {"a": 7.77, "b": 17.14, "gamma": 90.0}}}, "ground_state": {"method": "r²SCAN", "program": "dft", "energy_above_hull_meV_per_atom": 18, "magnetic_order": "none"}, "notes_on_the_results": {"notes": ["The cut breaks 24.0 Mg–Mg (3.03 to 3.24 Å), 12.0 Sr–Mg (3.74 to 3.95 Å) and 9.0 Mg–Al (2.93 to 3.18 Å) bonds per nm², for the two new faces together.", "Another cut of this face gives 0.76 J/m², as the mean of its two sides."]}, "run_times": {"this_property": ["The learned potential PET-OMat, first guess at the structure, which DFT may not use (24 atoms): 11 s on 4 vCPUs (AMD EPYC).", "The learned potential PET-OMat, screening and relaxations of candidate slabs, 3 runs (at most 112 atoms): from 2.1 min (1 face) to 7.7 min (13 faces) on 16 vCPUs (AMD EPYC), summing to 12 min.", "r²SCAN relaxation in a fixed cell, 7 runs (cell with vacuum): from 58 s (48 atoms, 16 k-points, 4 steps) to 5.2 min (96 atoms, 15 k-points, 5 steps) on 16 vCPUs (Intel Xeon), summing to 17 min.", "r²SCAN single point, 12 runs: from 48 s (24 atoms, 385 k-points) to 5.4 min (96 atoms, 28 k-points, cell with vacuum) on 16 vCPUs, summing to 29 min.", "Together these used 15 vCPU-hours.", "These runs were for 7 cuts of its faces together."]}}